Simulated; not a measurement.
{"formula": "NaBi3O4Cl2", "space_group": "Amm2", "property": "spin–orbit splittings at the band edges", "method": {"name": "r²SCAN with spin–orbit coupling", "program": "dft", "known_error": "In our tests on 11 semiconductors with no atom heavier than tellurium, r²SCAN's split-off energies were typically 5% under the measured ones (in Carrier and Wei, arXiv:cond-mat/0403409), while its gaps are usually too narrow, and its spin splittings have had only one test against measurement (Sakano et al., arXiv:1205.3005)."}, "notes": ["The bands, and so the gap, were made self-consistent with spin–orbit coupling, with no atom moved.", "Coordinates of k are in the reciprocal axes of the conventional cell.", "The remaining notes are on the crystal's structure and ground state.", "With spin–orbit coupling a gap in r²SCAN is usually too narrow, so it needn't be nearer the real one than the gap without."], "structure": {"cell": {"a": 5.503, "b": 5.513, "c": 12.218}, "sites": [["Na", "2a", 0, 0, 0], ["Bi", "2a", 0, 0, 0.3071], ["Bi", "2b", 0.5, 0, 0.492], ["Bi", "2b", 0.5, 0, 0.808], ["O", "8f", 0.2572, 0.2419, 0.3969], ["Cl", "2a", 0, 0, 0.6522], ["Cl", "2b", 0.5, 0, 0.1423]], "relaxed_in": "r²SCAN", "starting_structure": "a calculated one from the Materials Project"}, "values": {"r²SCAN_gap_without_the_coupling_eV": 2.98, "r²SCAN_gap_with_the_coupling_eV": 2.55, "valence_top_at": "near k = (0.5, 0.4, 1)", "conduction_bottom_at": "near k = (0.07, 0.01, 0.99)", "valence_spin_splitting_meV": 13, "conduction_spin_splitting_meV": 240, "conduction_spin_splitting_coefficient_α_eV_Å": 1.5}, "measured": ["Measured on NaBi3O4Cl2 (alloy, I4/mmm): band gap 3.04 eV (UV-vis diffuse reflectance)."], "ground_state": {"method": "r²SCAN", "program": "dft", "energy_above_hull_meV_per_atom": 0, "magnetic_order": "none"}, "notes_on_the_results": {"notes": ["Without the coupling, neither edge is a threefold level that lies clear of the other bands, so no split-off energy is given.", "Spins at the valence edge: the band's two branches lie 13 meV apart, with their spins along [1 0 0]. The edge is a valley away from the k-points at which time reversal makes them meet, so it has no linear coefficient.", "Spins at the conduction edge: the band's two branches lie 238 meV apart. The edge lies 0.081 Å⁻¹ from the zone-boundary point k = (0, 0, 1), where time reversal makes them meet, and 60 meV lower than the band there. Near that point they part by 2αk, with a linear coefficient α of 1.51 eV Å along [1 0 0], 1.34 along [0 1 0], and next to nothing at right angles to both. The spins circle round the point at right angles to k, in Rashba's pattern. Their component along any one axis makes up at most 58% of their squared length, with each direction of k weighted by its splitting squared. Rashba's pattern makes up 99% of the spins' squared length, with the same weights.", "The remaining notes are on the crystal's structure and ground state.", "Without spin–orbit coupling, a wide gap in r²SCAN of an oxide of Bi is typically within about 10% of the measured edge of absorption."]}, "run_times": {"this_property": ["r²SCAN+SOC single point with band energies (10 atoms, 48 k-points, with a search for the band edges over many further k-points): 60 s on 16 vCPUs (Intel Xeon)."]}}